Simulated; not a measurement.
{"formula": "Cu6Zn5Ga", "space_group": "Cmmm", "property": "orbital make-up of the electronic states", "method": {"name": "r²SCAN, with Löwdin's projections of the states", "program": "our DFT code", "known_error": "In our tests on 61 crystals, our DFT code and VASP agreed within 0.05 eV on a centre and 1 point on a share nine times in ten, but another choice of orbitals often changes a share by 10 to 60% of itself, and typically moves a centre by 0.1 eV, or by 0.3 for an early metal's d and 0.7 for a metal's p."}, "notes": ["Our DFT code projects the states on free atoms' orbitals, made orthogonal by Löwdin's method, and our own script averages over energy, so counts and shares are approximate.", "A shell's centre is the mean energy of the middle 80% of its filled states, over all its element's atoms, and its marks are the means around their 10% and 90% points. Its count includes its share of the bonds, so a formally empty shell has one too.", "In our tests against measurement (in arXiv:1505.05245 and arXiv:2007.11150), r²SCAN put the d states of Zn and Cd 1.6 to 3.2 eV too high.", "Energies are from the Fermi level, and states are counted down to −12 eV, or −17 for Zn 3d, Ga 4s and Ga 4p. A shell may have gaps between its marks, so its centre is a mean and needn't be a level. Weight in a distant band can pull a mark far out, and the centre too.", "Densities of states are of both spins, and are converged to about 5%, except beside narrow peaks and in dips. Those at the Fermi level are averaged over about 0.1 eV, so beside a steep edge they take in its tail."], "caution": "Some of these results are doubtful; see the notes after them.", "values": {"filled_shells": {"Cu 3d": {"electrons_per_atom": 9.8, "centre_eV": -3.55, "lower_mark_eV": -4.7, "upper_mark_eV": -2.7}, "Zn 3d": {"electrons_per_atom": 10.0, "centre_eV": -7.83, "lower_mark_eV": -8.2, "upper_mark_eV": -7.2}, "Ga 4s": {"electrons_per_atom": 1.4, "centre_eV": -7.4, "lower_mark_eV": -10.4, "upper_mark_eV": -1.8}, "Ga 4p": {"electrons_per_atom": 3.3, "centre_eV": -4.1, "lower_mark_eV": -8.2, "upper_mark_eV": -0.8}}, "states_at_the_fermi_level_per_eV_per_atom": 0.22, "mean_states_per_eV_per_atom_in_ranges_from_the_fermi_level": {"−1.5 to 0 eV": 0.28, "−0.3 to 0 eV": 0.24, "0 to 0.3 eV": 0.21, "0 to 1.5 eV": 0.18}, "shares_at_the_fermi_level_percent": {"Cu 3d": 15, "Ga 4p": 13, "Ga 4s": 2, "Zn 3d": 1, "the rest": 69}, "states_at_the_fermi_level_per_eV_per_atom_of_its_element": {"Cu 3d": 0.064, "Zn 3d": 0.006, "Ga 4s": 0.063, "Ga 4p": 0.34}}, "structure": {"cell": {"a": 4.14, "b": 12.425, "c": 5.845}, "sites": [["Cu", "4k", 0, 0, 0.2511], ["Cu", "8n", 0, 0.3339, 0.2489], ["Zn", "2b", 0.5, 0, 0], ["Zn", "4i", 0, 0.167, 0], ["Zn", "4j", 0, 0.1691, 0.5], ["Ga", "2c", 0.5, 0, 0.5]], "relaxed_in": "r²SCAN", "starting_structure": "a calculated one from the Alexandria database"}, "ground_state": {"method": "r²SCAN", "program": "our DFT code", "energy_above_hull_meV_per_atom": 13, "magnetic_order": "none"}, "notes_on_the_results": {"notes": ["Within 1.5 eV of the Fermi level the density of states, per eV and atom and averaged over about 0.1 eV, is highest (0.35) at the lower end of that range. Within 1.5 eV of the Fermi level it is lowest (0.14) at +1.25 eV.", "The rest of the states lies in shells that aren't named, such as most elements' outer s, or in no orbital, as between the atoms. At the Fermi level it is so large that the named shells are a poor description. Most metals' empty p shells aren't projected on, so their neighbours' counts and shares take in part of that weight."]}, "run_times": {"this_property": ["Our DFT code, r²SCAN single point with density of states (12 atoms, 486 k-points, 3,179-point k-mesh for the density of states): 52 s on 16 vCPUs (AMD EPYC)."]}}